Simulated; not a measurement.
{"material": "amorphous SiO₂/largely crystalline HfO₂ with an oxide layer of 50% B and 50% Lu", "family": "dipole layers between amorphous silica and largely crystalline hafnia", "design": {"dopant": "B", "codopant": "Lu", "share": 50}, "added_cations_1e14_per_cm2": {"B": 3.63, "Lu": 3.63}, "method": "Learned potentials made this structure. NEP89 quenched the two films, and PET-MAD relaxed them, and then, with every mass set to 25 u, melted the middle of the stack at 5000 K, held it at 3200 K for 4.5 ps, cooled it to 1400 K in 9 ps and then to 100 K, and relaxed it. r²SCAN at 500 eV (PAW, Γ point, dipole correction) then relaxed it for up to 12 steps, towards 0.12 eV/Å. Atoms tagged 0 stayed where the potentials put them, and those tagged 2 moved as one body. The undoped stacks' and crystalline oxides' values were calculated beforehand in the DFT code, with the same PAW files. A threshold shift is the vacuum step of a blank, which is the same stack with a layer of HfO₂, less this stack's.", "check_against_measurements": "This method missed its check: for six elements, differences between mean shifts were 0.32 V off, where 0.25 was allowed and predicting no change gives 0.44. That supports a large change's direction, and not its size. The other quantities are unchecked. No measured shift was compared for B. No measured shift was compared for Lu.", "limits": "There is no silicon channel, gate metal or fixed charge, and the layer was put at the interface by hand. The potentials have no explicit long-range electrostatics. PET-MAD's energies favour large dipoles more than r²SCAN's do, so it probably exaggerates differences between layers. The slab's free faces can set its gap. The melt's height is fixed by an assumed volume for each oxide, which the added thickness mostly repeats.", "note": "This is one small glass. Its step scatters from glass to glass by 0.6 to 1.2 V, depending on the layer, so only the mean of many is a prediction. A state's shares are as the DFT code divides it among the atoms, and another division would give other shares.", "zero_of_the_shifts": "The blank only adds HfO₂ to HfO₂, which should shift nothing, yet its vacuum step lies 0.26 ± 0.05 V from that of the stack with no layer, for an unknown cause. So the zero of these shifts is unsure by about that much, and those from the blank were mostly more negative than the measured ones. This layer's mean shift is negative from the blank and positive from the stack with no layer, so the calculation doesn't show which way it moves a threshold.", "threshold_shift_of_all_cells_V": {"mean": -0.141, "standard_error": 0.079, "cells": 125, "mean_from_the_stack_with_no_layer": 0.133}, "r2SCAN": {"vacuum_step_hafnia_less_silica_eV": -1.466, "slab_gap_eV": 4.182, "highest_filled_state_shares": {"O": 0.95, "Si": 0.0, "Hf": 0.05, "B": 0.0, "Lu": 0.0}, "lowest_empty_state_shares": {"O": 0.39, "Si": 0.0, "Hf": 0.61, "B": 0.0, "Lu": 0.0}, "threshold_shift_V": -0.054, "largest_force_left_eV_per_angstrom": 0.108, "dopants": {"B": {"effective_coordination_number": 2.7, "oxygen_bond_angstrom": 1.339, "share_of_its_oxygens_on_Si": 0.1, "share_of_its_oxygens_on_Hf": 0.6}, "Lu": {"effective_coordination_number": 4.79, "oxygen_bond_angstrom": 2.199, "share_of_its_oxygens_on_Si": 0.37, "share_of_its_oxygens_on_Hf": 0.53}}, "Si_O_Si_bridges": 42, "oxygens_on_one_Si": 12, "O_O_bonds": 0}, "structure_from_the_learned_potentials": {"cell_angstrom": [10.5, 10.5, 29.0], "elements": "O Si O Si O O O Si O O Si Si O O Si Si O Si O Si O O O O O O Si O O Si Si O Si O O O O O O O O O Si O Si Si Si Si O O O O O O O O Si Si O O O O Si Si O O Si O O O O Si O O Hf O Hf O O O O O O O Hf Hf O Hf O O O O O O O O O O O Hf O Hf O O O Hf Hf O Hf O Hf O O O O Hf O O O O O Hf Hf Hf O Hf O Hf O O O O O Hf Hf O Hf Hf Hf O Hf O Hf O B Lu O B B O O Lu B O O O Lu O O Lu O O O O", "tags": "10011010111001110001011000111001110010000001100101111000100010110011111012112111111111122212211122222221211122212221212122211111222121122221112211111111111111111111", "positions_angstrom": [[5.374, 9.356, 16.495], [8.084, 5.656, 6.617], [2.458, 1.23, 7.813], [9.695, 9.458, 12.528], [3.938, 5.903, 9.871], [4.621, 7.228, 5.522], [2.414, 2.999, 9.948], [8.967, 0.831, 7.201], [3.01, 4.917, 12.042], [6.107, 8.138, 10.535], [1.552, 2.229, 11.185], [7.81, 8.662, 6.818], [7.625, 8.585, 8.451], [8.543, 6.757, 10.651], [3.182, 6.334, 11.274], [6.698, 9.3, 9.585], [8.011, 5.58, 8.245], [2.859, 3.557, 5.784], [8.404, 7.239, 6.29], [8.559, 6.617, 12.274], [5.014, 1.647, 7.259], [6.894, 4.509, 14.815], [0.28, 3.093, 11.778], [6.356, 9.006, 6.186], [0.539, 3.223, 7.981], [4.599, 8.04, 7.985], [7.614, 0.912, 11.721], [9.276, 4.308, 10.041], [6.074, 5.332, 11.037], [5.016, 5.669, 5.936], [3.93, 6.607, 8.411], [7.489, 0.002, 10.388], [1.239, 7.389, 9.247], [1.854, 7.121, 10.776], [9.648, 1.973, 6.252], [4.716, 5.544, 7.514], [1.056, 0.91, 10.378], [10.43, 6.488, 8.969], [6.643, 5.344, 5.852], [5.637, 10.237, 8.775], [2.336, 6.854, 8.169], [2.965, 3.714, 7.395], [6.07, 1.26, 8.406], [6.087, 1.176, 12.264], [5.912, 6.856, 11.556], [10.417, 3.417, 6.463], [4.815, 8.59, 6.456], [8.642, 8.994, 19.024], [9.85, 0.458, 8.495], [9.885, 9.526, 10.905], [4.431, 5.765, 15.268], [9.46, 7.844, 12.867], [4.354, 7.127, 12.094], [3.967, 4.629, 5.189], [7.546, 1.38, 7.759], [0.984, 8.976, 9.061], [7.018, 9.143, 16.318], [3.644, 0.997, 6.671], [3.87, 9.921, 6.241], [9.304, 4.615, 6.232], [2.439, 1.965, 12.479], [1.226, 3.705, 5.48], [9.047, 5.798, 9.455], [9.295, 3.715, 11.533], [8.76, 9.914, 6.413], [3.258, 1.998, 5.424], [0.173, 10.235, 9.69], [4.878, 0.613, 14.225], [5.789, 2.32, 9.622], [8.282, 2.422, 11.636], [8.398, 10.463, 12.78], [2.073, 2.758, 8.347], [3.054, 7.841, 18.454], [3.196, 9.029, 21.989], [10.413, 4.601, 19.719], [8.174, 7.786, 19.997], [1.444, 7.915, 22.275], [8.549, 10.357, 19.941], [5.272, 10.255, 19.778], [7.387, 9.212, 17.963], [8.507, 5.168, 19.589], [5.92, 6.988, 17.943], [5.175, 2.312, 20.139], [6.593, 2.269, 14.304], [3.43, 0.831, 19.751], [4.906, 8.714, 18.495], [4.974, 7.546, 20.196], [10.194, 0.002, 23.378], [8.443, 4.1, 23.804], [4.942, 4.099, 23.811], [0.4, 10.09, 13.346], [8.446, 1.294, 23.753], [1.446, 9.354, 23.801], [2.132, 3.461, 15.15], [2.376, 0.105, 15.578], [3.54, 10.308, 17.955], [10.193, 9.029, 21.988], [8.443, 9.351, 23.804], [4.944, 6.542, 23.754], [3.195, 5.249, 23.38], [10.191, 1.252, 21.793], [3.196, 10.498, 23.38], [1.441, 6.543, 23.747], [1.543, 0.033, 19.735], [1.44, 1.295, 23.75], [10.298, 1.129, 19.632], [3.359, 6.127, 19.535], [3.364, 4.831, 17.899], [6.694, 10.5, 23.38], [3.196, 3.78, 21.989], [8.442, 2.664, 22.278], [8.497, 2.386, 20.19], [6.69, 3.78, 21.99], [3.196, 1.252, 21.798], [4.944, 9.35, 23.807], [4.172, 0.579, 16.091], [6.689, 6.503, 21.798], [1.031, 1.45, 17.451], [6.692, 9.031, 21.988], [0.866, 2.766, 20.142], [10.194, 6.502, 21.793], [8.443, 7.915, 22.277], [6.692, 5.248, 23.382], [6.906, 1.143, 19.718], [9.257, 1.51, 17.779], [3.277, 4.702, 14.104], [4.196, 2.507, 16.555], [6.197, 5.975, 16.097], [1.447, 4.101, 23.804], [3.195, 6.503, 21.796], [4.947, 1.293, 23.756], [5.083, 4.943, 19.825], [8.445, 6.54, 23.748], [2.096, 3.372, 17.221], [6.77, 6.091, 19.63], [10.195, 3.778, 21.988], [4.944, 7.912, 22.279], [1.446, 2.664, 22.276], [10.195, 5.249, 23.377], [6.468, 4.569, 17.521], [5.006, 3.422, 18.336], [10.088, 9.097, 18.348], [4.943, 2.662, 22.28], [6.692, 1.254, 21.796], [6.18, 3.617, 14.124], [4.895, 3.649, 10.952], [7.609, 10.465, 15.665], [5.807, 1.29, 13.596], [10.297, 1.622, 16.875], [10.034, 1.867, 15.565], [6.438, 1.825, 17.881], [7.804, 1.936, 16.175], [1.56, 7.1, 15.106], [1.45, 5.814, 19.905], [3.102, 2.473, 18.794], [0.417, 4.194, 17.843], [1.276, 1.247, 14.195], [7.273, 7.673, 15.722], [9.015, 5.026, 12.529], [1.579, 9.358, 17.611], [1.274, 7.894, 16.02], [1.864, 6.262, 14.204], [7.032, 6.968, 12.747], [5.056, 3.779, 13.33]]}, "structure_after_r2SCAN": {"cell_angstrom": [10.5, 10.5, 29.0], "elements": "O Si O Si O O O Si O O Si Si O O Si Si O Si O Si O O O O O O Si O O Si Si O Si O O O O O O O O O Si O Si Si Si Si O O O O O O O O Si Si O O O O Si Si O O Si O O O O Si O O Hf O Hf O O O O O O O Hf Hf O Hf O O O O O O O O O O O Hf O Hf O O O Hf Hf O Hf O Hf O O O O Hf O O O O O Hf Hf Hf O Hf O Hf O O O O O Hf Hf O Hf Hf Hf O Hf O Hf O B Lu O B B O O Lu B O O O Lu O O Lu O O O O", "tags": "10011010111001110001011000111001110010000001100101111000100010110011111012112111111111122212211122222221211122212221212122211111222121122221112211111111111111111111", "positions_angstrom": [[5.414, 8.909, 16.355], [8.084, 5.656, 6.617], [2.458, 1.23, 7.813], [9.706, 9.384, 12.482], [3.94, 5.887, 9.858], [4.621, 7.228, 5.522], [2.388, 2.982, 9.947], [8.967, 0.831, 7.201], [3.077, 4.862, 12.001], [6.126, 8.183, 10.557], [1.525, 2.222, 11.184], [7.81, 8.662, 6.818], [7.625, 8.585, 8.451], [8.535, 6.737, 10.654], [3.191, 6.307, 11.271], [6.717, 9.316, 9.578], [8.011, 5.58, 8.245], [2.859, 3.557, 5.784], [8.404, 7.239, 6.29], [8.534, 6.58, 12.274], [5.014, 1.647, 7.259], [6.943, 4.092, 14.687], [0.238, 3.064, 11.754], [6.356, 9.006, 6.186], [0.539, 3.223, 7.981], [4.599, 8.04, 7.985], [7.633, 0.857, 11.682], [9.251, 4.292, 10.04], [6.095, 5.374, 11.01], [5.016, 5.669, 5.936], [3.93, 6.607, 8.411], [7.575, 0.015, 10.306], [1.24, 7.386, 9.253], [1.85, 7.081, 10.778], [9.648, 1.973, 6.252], [4.716, 5.544, 7.514], [1.034, 0.881, 10.416], [10.43, 6.488, 8.969], [6.643, 5.344, 5.852], [5.637, 10.237, 8.775], [2.336, 6.854, 8.169], [2.965, 3.714, 7.395], [6.07, 1.26, 8.406], [6.07, 0.912, 12.156], [5.909, 6.888, 11.548], [10.417, 3.417, 6.463], [4.815, 8.59, 6.456], [8.668, 8.533, 18.903], [9.85, 0.458, 8.495], [9.869, 9.448, 10.862], [4.45, 5.333, 15.169], [9.45, 7.794, 12.865], [4.345, 7.138, 12.064], [3.967, 4.629, 5.189], [7.546, 1.38, 7.759], [0.984, 8.976, 9.061], [7.056, 8.725, 16.183], [3.644, 0.997, 6.671], [3.87, 9.921, 6.241], [9.304, 4.615, 6.232], [2.428, 2.019, 12.488], [1.226, 3.705, 5.48], [9.047, 5.79, 9.456], [9.254, 3.691, 11.531], [8.76, 9.914, 6.413], [3.258, 1.998, 5.424], [0.16, 10.219, 9.687], [4.799, 0.176, 14.035], [5.816, 2.319, 9.611], [8.219, 2.41, 11.666], [8.444, 10.43, 12.739], [2.073, 2.758, 8.347], [3.078, 7.391, 18.316], [3.238, 8.491, 21.845], [10.426, 4.12, 19.656], [8.218, 7.284, 19.826], [1.485, 7.377, 22.131], [8.563, 9.854, 19.867], [5.318, 9.76, 19.654], [7.433, 8.79, 17.83], [8.518, 4.652, 19.489], [5.957, 6.539, 17.797], [5.213, 1.821, 19.997], [6.458, 1.872, 14.256], [3.491, 0.352, 19.614], [4.933, 8.245, 18.35], [5.012, 7.056, 20.045], [10.236, -0.536, 23.234], [8.485, 3.562, 23.66], [4.984, 3.561, 23.667], [0.455, 9.976, 13.25], [8.487, 0.756, 23.609], [1.488, 8.816, 23.657], [2.103, 3.099, 15.111], [2.404, -0.199, 15.514], [3.611, 9.866, 17.81], [10.235, 8.492, 21.844], [8.484, 8.814, 23.66], [4.985, 6.004, 23.61], [3.237, 4.711, 23.236], [10.233, 0.714, 21.649], [3.238, 9.961, 23.236], [1.483, 6.005, 23.602], [1.618, -0.462, 19.613], [1.482, 0.757, 23.606], [10.333, 0.6, 19.498], [3.377, 5.669, 19.392], [3.346, 4.37, 17.786], [6.736, 9.962, 23.236], [3.238, 3.242, 21.845], [8.484, 2.126, 22.134], [8.532, 1.881, 20.059], [6.732, 3.242, 21.846], [3.237, 0.715, 21.654], [4.986, 8.812, 23.663], [4.239, 0.172, 15.964], [6.73, 5.965, 21.654], [0.972, 0.944, 17.422], [6.733, 8.493, 21.844], [0.905, 2.254, 20.005], [10.235, 5.964, 21.649], [8.484, 7.377, 22.133], [6.734, 4.71, 23.238], [6.946, 0.649, 19.565], [9.193, 1.025, 17.687], [3.264, 4.306, 14.01], [4.222, 2.105, 16.386], [6.236, 5.556, 15.964], [1.488, 3.563, 23.659], [3.237, 5.965, 21.652], [4.989, 0.755, 23.612], [5.097, 4.463, 19.68], [8.487, 6.003, 23.604], [2.075, 2.922, 17.163], [6.796, 5.595, 19.479], [10.237, 3.24, 21.844], [4.986, 7.374, 22.135], [1.487, 2.126, 22.132], [10.237, 4.711, 23.233], [6.503, 4.129, 17.388], [5.033, 2.961, 18.198], [10.124, 8.717, 18.259], [4.985, 2.124, 22.136], [6.734, 0.716, 21.652], [6.166, 3.235, 14.017], [4.918, 3.694, 10.881], [7.61, 10.068, 15.534], [5.723, 0.918, 13.468], [10.253, 1.168, 16.824], [10.044, 1.513, 15.527], [6.412, 1.351, 17.732], [7.795, 1.557, 16.051], [1.52, 6.727, 15.037], [1.478, 5.34, 19.789], [3.15, 1.981, 18.64], [0.396, 3.719, 17.773], [1.347, 1.062, 14.19], [7.334, 7.246, 15.609], [8.985, 4.993, 12.532], [1.62, 9.0, 17.481], [1.199, 7.572, 15.893], [1.852, 5.853, 14.188], [7.014, 6.955, 12.752], [5.079, 3.479, 13.192]]}, "run_times": ["melt and quench of 2 cells with the learned potential PET-MAD, 64 runs (164 atoms): 3,859 to 5,714 s each on 4 vCPUs (AMD EPYC, Intel Xeon).", "r²SCAN relaxation, 127 runs (164 atoms): 118 to 786 s each on 16 vCPUs (AMD EPYC, Intel Xeon).", "HSE06 single point, 4 runs (164 atoms): 453 to 815 s each on 16 vCPUs (AMD EPYC, Intel Xeon)."]}